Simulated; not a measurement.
{"series": "on several surfaces: first SiH₂(NHtBu)₂ binds at X–H and loses NHtBu as tBuNH₂; and in this step NH₃ replaces the grafted group's NHtBu with NH₂, releasing tBuNH₂", "what_changes": "the surface", "about": "These values are gathered from the members' own records, and the series may have further members that aren't given here. A pair of members is compared in the methods that have both. The methods disagree on it if two put it in opposite orders, each by more than any stated margin, and it's otherwise too close to tell if one is within that margin. Signs are counted likewise. A percentage is null where the mean size is within the margin. Agreement between methods doesn't show that they're right.", "quantities": [{"quantity": "the barrier from the lowest earlier minimum on the surface to the saddle, in eV", "methods_and_checks": ["Plane-wave PAW DFT on slabs in the DFT code, with no zero-point terms. A learned potential proposed the structures, r²SCAN+rVV10 converged them, and any other method is a single point on those. This sort of step missed our check against measurements. Against 4 measured apparent activation energies, of silanes with silica's OH and of water with Al–CH₃, with zero-point terms added, r²SCAN+rVV10 was off by 0.27 eV on average (31% of their mean size), and too low in 2. On the same structures the error was 0.26 eV (30%) in HSE06-D3(BJ), 0.28 eV (33%) in rev-vdW-DF2, 0.48 eV (56%) in RPBE. Of 5 differences over 0.3 eV between those cases, r²SCAN+rVV10 had the right sign in 3, and was off by 0.45 eV (55%) on average. One reference was measured in supercritical CO₂, and one is our slope through two measured rates. No barrier of a metal precursor, or on a nitride, was checked. As a rough test of energies, one molecule's ligand exchanges in r²SCAN+rVV10 released this share of a whole cycle's measured heat, which includes the film's condensation: 72% for Al₂O₃. RPBE has no dispersion term, so can put a state that dispersion binds, as it does a large adsorbed molecule, far too high. The methods' agreement is therefore also counted without it. A value “on a cluster” is a hybrid's on the slab, corrected to the named method on a cluster that is cut from it, and so isn't independent of that hybrid's."], "members": [{"member": "α-cristobalite SiO₂(101) with 4.9 single silanols per nm²", "note": "Its own record lists a doubt.", "r²SCAN+rVV10": 0.86, "CCSD(T) on a cluster": 0.99, "HSE06-D3(BJ)": 0.95, "rev-vdW-DF2": 0.87, "RPBE": 1.23, "ωB97M-V": 0.93}, {"member": "β-Si₃N₄(0001) with 6.0 NH₂ and 6.0 NH per nm²", "r²SCAN+rVV10": 1.4, "CCSD(T) on a cluster": 1.59, "HSE06-D3(BJ)": 1.46, "rev-vdW-DF2": 1.38, "RPBE": 1.42, "ωB97M-V": 1.56}], "agreement": {"margin": 0.03, "all methods but CCSD(T) on a cluster and RPBE": {"on_each_member's_sign": {"agree": 2, "disagree": 0}, "on_each_pair's_order": {"agree": 1, "disagree": 0}}, "all methods": {"on_each_member's_sign": {"agree": 2, "disagree": 0}, "on_each_pair's_order": {"agree": 1, "disagree": 0}}, "HSE06-D3(BJ) against r²SCAN+rVV10": {"on_each_member's_sign": {"agree": 2, "disagree": 0}, "on_each_pair's_order": {"agree": 1, "disagree": 0}, "mean_difference": 0.075, "mean_absolute_difference_as_percent_of_the_mean_size": 6.6, "mean_absolute_difference_in_changes_between_members_as_percent_of_their_mean_size": 5.6}, "rev-vdW-DF2 against r²SCAN+rVV10": {"on_each_member's_sign": {"agree": 2, "disagree": 0}, "on_each_pair's_order": {"agree": 1, "disagree": 0}, "mean_difference": -0.005, "mean_absolute_difference_as_percent_of_the_mean_size": 1.3, "mean_absolute_difference_in_changes_between_members_as_percent_of_their_mean_size": 5.6}, "ωB97M-V against r²SCAN+rVV10": {"on_each_member's_sign": {"agree": 2, "disagree": 0}, "on_each_pair's_order": {"agree": 1, "disagree": 0}, "mean_difference": 0.115, "mean_absolute_difference_as_percent_of_the_mean_size": 10.2, "mean_absolute_difference_in_changes_between_members_as_percent_of_their_mean_size": 16.7}, "CCSD(T) on a cluster against r²SCAN+rVV10": {"on_each_member's_sign": {"agree": 2, "disagree": 0}, "on_each_pair's_order": {"agree": 1, "disagree": 0}, "mean_difference": 0.16, "mean_absolute_difference_as_percent_of_the_mean_size": 14.2, "mean_absolute_difference_in_changes_between_members_as_percent_of_their_mean_size": 11.1}, "RPBE against r²SCAN+rVV10": {"on_each_member's_sign": {"agree": 2, "disagree": 0}, "on_each_pair's_order": {"agree": 1, "disagree": 0}, "mean_difference": 0.195, "mean_absolute_difference_as_percent_of_the_mean_size": 17.3, "mean_absolute_difference_in_changes_between_members_as_percent_of_their_mean_size": 64.8}}}, {"quantity": "the largest rise on the whole way from the reactants to the products, any desorption included, in eV", "methods_and_checks": ["Plane-wave PAW DFT on slabs in the DFT code, with no zero-point terms. A learned potential proposed the structures, r²SCAN+rVV10 converged them, and any other method is a single point on those. This sort of step missed our check against measurements. Against 4 measured apparent activation energies, of silanes with silica's OH and of water with Al–CH₃, with zero-point terms added, r²SCAN+rVV10 was off by 0.27 eV on average (31% of their mean size), and too low in 2. On the same structures the error was 0.26 eV (30%) in HSE06-D3(BJ), 0.28 eV (33%) in rev-vdW-DF2, 0.48 eV (56%) in RPBE. Of 5 differences over 0.3 eV between those cases, r²SCAN+rVV10 had the right sign in 3, and was off by 0.45 eV (55%) on average. One reference was measured in supercritical CO₂, and one is our slope through two measured rates. No barrier of a metal precursor, or on a nitride, was checked. As a rough test of energies, one molecule's ligand exchanges in r²SCAN+rVV10 released this share of a whole cycle's measured heat, which includes the film's condensation: 72% for Al₂O₃. RPBE has no dispersion term, so can put a state that dispersion binds, as it does a large adsorbed molecule, far too high. The methods' agreement is therefore also counted without it. A value “on a cluster” is a hybrid's on the slab, corrected to the named method on a cluster that is cut from it, and so isn't independent of that hybrid's."], "members": [{"member": "α-cristobalite SiO₂(101) with 4.9 single silanols per nm²", "note": "Its own record lists a doubt.", "r²SCAN+rVV10": 1.1, "CCSD(T) on a cluster": 1.05, "HSE06-D3(BJ)": 1.13, "rev-vdW-DF2": 1.07, "RPBE": 1.23, "ωB97M-V": 1.04}, {"member": "β-Si₃N₄(0001) with 6.0 NH₂ and 6.0 NH per nm²", "r²SCAN+rVV10": 1.4, "CCSD(T) on a cluster": 1.59, "HSE06-D3(BJ)": 1.46, "rev-vdW-DF2": 1.38, "RPBE": 1.48, "ωB97M-V": 1.56}], "agreement": {"margin": 0.03, "all methods but CCSD(T) on a cluster and RPBE": {"on_each_member's_sign": {"agree": 2, "disagree": 0}, "on_each_pair's_order": {"agree": 1, "disagree": 0}}, "all methods": {"on_each_member's_sign": {"agree": 2, "disagree": 0}, "on_each_pair's_order": {"agree": 1, "disagree": 0}}, "HSE06-D3(BJ) against r²SCAN+rVV10": {"on_each_member's_sign": {"agree": 2, "disagree": 0}, "on_each_pair's_order": {"agree": 1, "disagree": 0}, "mean_difference": 0.045, "mean_absolute_difference_as_percent_of_the_mean_size": 3.6, "mean_absolute_difference_in_changes_between_members_as_percent_of_their_mean_size": 10.0}, "rev-vdW-DF2 against r²SCAN+rVV10": {"on_each_member's_sign": {"agree": 2, "disagree": 0}, "on_each_pair's_order": {"agree": 1, "disagree": 0}, "mean_difference": -0.025, "mean_absolute_difference_as_percent_of_the_mean_size": 2.0, "mean_absolute_difference_in_changes_between_members_as_percent_of_their_mean_size": 3.3}, "ωB97M-V against r²SCAN+rVV10": {"on_each_member's_sign": {"agree": 2, "disagree": 0}, "on_each_pair's_order": {"agree": 1, "disagree": 0}, "mean_difference": 0.05, "mean_absolute_difference_as_percent_of_the_mean_size": 8.8, "mean_absolute_difference_in_changes_between_members_as_percent_of_their_mean_size": 73.3}, "CCSD(T) on a cluster against r²SCAN+rVV10": {"on_each_member's_sign": {"agree": 2, "disagree": 0}, "on_each_pair's_order": {"agree": 1, "disagree": 0}, "mean_difference": 0.07, "mean_absolute_difference_as_percent_of_the_mean_size": 9.6, "mean_absolute_difference_in_changes_between_members_as_percent_of_their_mean_size": 80.0}, "RPBE against r²SCAN+rVV10": {"on_each_member's_sign": {"agree": 2, "disagree": 0}, "on_each_pair's_order": {"agree": 1, "disagree": 0}, "mean_difference": 0.105, "mean_absolute_difference_as_percent_of_the_mean_size": 8.4, "mean_absolute_difference_in_changes_between_members_as_percent_of_their_mean_size": 16.7}}}, {"quantity": "the saddle's energy from the gas, in eV", "methods_and_checks": ["Plane-wave PAW DFT on slabs in the DFT code, with no zero-point terms. A learned potential proposed the structures, r²SCAN+rVV10 converged them, and any other method is a single point on those. This sort of step missed our check against measurements. Against 4 measured apparent activation energies, of silanes with silica's OH and of water with Al–CH₃, with zero-point terms added, r²SCAN+rVV10 was off by 0.27 eV on average (31% of their mean size), and too low in 2. On the same structures the error was 0.26 eV (30%) in HSE06-D3(BJ), 0.28 eV (33%) in rev-vdW-DF2, 0.48 eV (56%) in RPBE. Of 5 differences over 0.3 eV between those cases, r²SCAN+rVV10 had the right sign in 3, and was off by 0.45 eV (55%) on average. One reference was measured in supercritical CO₂, and one is our slope through two measured rates. No barrier of a metal precursor, or on a nitride, was checked. As a rough test of energies, one molecule's ligand exchanges in r²SCAN+rVV10 released this share of a whole cycle's measured heat, which includes the film's condensation: 72% for Al₂O₃. RPBE has no dispersion term, so can put a state that dispersion binds, as it does a large adsorbed molecule, far too high. The methods' agreement is therefore also counted without it. A value “on a cluster” is a hybrid's on the slab, corrected to the named method on a cluster that is cut from it, and so isn't independent of that hybrid's."], "members": [{"member": "α-cristobalite SiO₂(101) with 4.9 single silanols per nm²", "note": "Its own record lists a doubt.", "r²SCAN+rVV10": 0.17, "CCSD(T) on a cluster": 0.38, "HSE06-D3(BJ)": 0.27, "rev-vdW-DF2": 0.22, "RPBE": 0.89, "ωB97M-V": 0.32}, {"member": "β-Si₃N₄(0001) with 6.0 NH₂ and 6.0 NH per nm²", "r²SCAN+rVV10": 1.02, "CCSD(T) on a cluster": 1.23, "HSE06-D3(BJ)": 1.07, "rev-vdW-DF2": 1.03, "RPBE": 1.48, "ωB97M-V": 1.2}], "agreement": {"margin": 0.03, "all methods but CCSD(T) on a cluster and RPBE": {"on_each_member's_sign": {"agree": 2, "disagree": 0}, "on_each_pair's_order": {"agree": 1, "disagree": 0}}, "all methods": {"on_each_member's_sign": {"agree": 2, "disagree": 0}, "on_each_pair's_order": {"agree": 1, "disagree": 0}}, "HSE06-D3(BJ) against r²SCAN+rVV10": {"on_each_member's_sign": {"agree": 2, "disagree": 0}, "on_each_pair's_order": {"agree": 1, "disagree": 0}, "mean_difference": 0.075, "mean_absolute_difference_as_percent_of_the_mean_size": 12.6, "mean_absolute_difference_in_changes_between_members_as_percent_of_their_mean_size": 5.9}, "rev-vdW-DF2 against r²SCAN+rVV10": {"on_each_member's_sign": {"agree": 2, "disagree": 0}, "on_each_pair's_order": {"agree": 1, "disagree": 0}, "mean_difference": 0.03, "mean_absolute_difference_as_percent_of_the_mean_size": 5.0, "mean_absolute_difference_in_changes_between_members_as_percent_of_their_mean_size": 4.7}, "ωB97M-V against r²SCAN+rVV10": {"on_each_member's_sign": {"agree": 2, "disagree": 0}, "on_each_pair's_order": {"agree": 1, "disagree": 0}, "mean_difference": 0.165, "mean_absolute_difference_as_percent_of_the_mean_size": 27.7, "mean_absolute_difference_in_changes_between_members_as_percent_of_their_mean_size": 3.5}, "CCSD(T) on a cluster against r²SCAN+rVV10": {"on_each_member's_sign": {"agree": 2, "disagree": 0}, "on_each_pair's_order": {"agree": 1, "disagree": 0}, "mean_difference": 0.21, "mean_absolute_difference_as_percent_of_the_mean_size": 35.3, "mean_absolute_difference_in_changes_between_members_as_percent_of_their_mean_size": 0.0}, "RPBE against r²SCAN+rVV10": {"on_each_member's_sign": {"agree": 2, "disagree": 0}, "on_each_pair's_order": {"agree": 1, "disagree": 0}, "mean_difference": 0.59, "mean_absolute_difference_as_percent_of_the_mean_size": 99.2, "mean_absolute_difference_in_changes_between_members_as_percent_of_their_mean_size": 30.6}}}, {"quantity": "the adsorption energy, in eV", "methods_and_checks": ["Plane-wave PAW DFT on slabs in the DFT code, with no zero-point terms. A learned potential proposed the structures, r²SCAN+rVV10 converged them, and any other method is a single point on those. This sort of step missed our check against measurements. Against 4 measured apparent activation energies, of silanes with silica's OH and of water with Al–CH₃, with zero-point terms added, r²SCAN+rVV10 was off by 0.27 eV on average (31% of their mean size), and too low in 2. On the same structures the error was 0.26 eV (30%) in HSE06-D3(BJ), 0.28 eV (33%) in rev-vdW-DF2, 0.48 eV (56%) in RPBE. Of 5 differences over 0.3 eV between those cases, r²SCAN+rVV10 had the right sign in 3, and was off by 0.45 eV (55%) on average. One reference was measured in supercritical CO₂, and one is our slope through two measured rates. No barrier of a metal precursor, or on a nitride, was checked. As a rough test of energies, one molecule's ligand exchanges in r²SCAN+rVV10 released this share of a whole cycle's measured heat, which includes the film's condensation: 72% for Al₂O₃. RPBE has no dispersion term, so can put a state that dispersion binds, as it does a large adsorbed molecule, far too high. The methods' agreement is therefore also counted without it. A value “on a cluster” is a hybrid's on the slab, corrected to the named method on a cluster that is cut from it, and so isn't independent of that hybrid's."], "members": [{"member": "α-cristobalite SiO₂(101) with 4.9 single silanols per nm²", "note": "Its own record lists a doubt.", "r²SCAN+rVV10": -0.68, "CCSD(T) on a cluster": -0.61, "HSE06-D3(BJ)": -0.68, "rev-vdW-DF2": -0.65, "RPBE": -0.34, "ωB97M-V": -0.61}, {"member": "β-Si₃N₄(0001) with 6.0 NH₂ and 6.0 NH per nm²", "r²SCAN+rVV10": -0.37, "CCSD(T) on a cluster": -0.35, "HSE06-D3(BJ)": -0.38, "rev-vdW-DF2": -0.35, "RPBE": 0.06, "ωB97M-V": -0.36}], "agreement": {"margin": 0.03, "all methods but CCSD(T) on a cluster and RPBE": {"on_each_member's_sign": {"agree": 2, "disagree": 0}, "on_each_pair's_order": {"agree": 1, "disagree": 0}}, "all methods": {"on_each_member's_sign": {"agree": 1, "disagree": 1}, "on_each_pair's_order": {"agree": 1, "disagree": 0}}, "HSE06-D3(BJ) against r²SCAN+rVV10": {"on_each_member's_sign": {"agree": 2, "disagree": 0}, "on_each_pair's_order": {"agree": 1, "disagree": 0}, "mean_difference": -0.005, "mean_absolute_difference_as_percent_of_the_mean_size": 1.0, "mean_absolute_difference_in_changes_between_members_as_percent_of_their_mean_size": 3.2}, "rev-vdW-DF2 against r²SCAN+rVV10": {"on_each_member's_sign": {"agree": 2, "disagree": 0}, "on_each_pair's_order": {"agree": 1, "disagree": 0}, "mean_difference": 0.025, "mean_absolute_difference_as_percent_of_the_mean_size": 4.8, "mean_absolute_difference_in_changes_between_members_as_percent_of_their_mean_size": 3.2}, "ωB97M-V against r²SCAN+rVV10": {"on_each_member's_sign": {"agree": 2, "disagree": 0}, "on_each_pair's_order": {"agree": 1, "disagree": 0}, "mean_difference": 0.04, "mean_absolute_difference_as_percent_of_the_mean_size": 7.6, "mean_absolute_difference_in_changes_between_members_as_percent_of_their_mean_size": 19.4}, "CCSD(T) on a cluster against r²SCAN+rVV10": {"on_each_member's_sign": {"agree": 2, "disagree": 0}, "on_each_pair's_order": {"agree": 1, "disagree": 0}, "mean_difference": 0.045, "mean_absolute_difference_as_percent_of_the_mean_size": 8.6, "mean_absolute_difference_in_changes_between_members_as_percent_of_their_mean_size": 16.1}, "RPBE against r²SCAN+rVV10": {"on_each_member's_sign": {"agree": 1, "disagree": 1}, "on_each_pair's_order": {"agree": 1, "disagree": 0}, "mean_difference": 0.385, "mean_absolute_difference_as_percent_of_the_mean_size": 73.3, "mean_absolute_difference_in_changes_between_members_as_percent_of_their_mean_size": 29.0}}}, {"quantity": "the reaction energy, in eV", "methods_and_checks": ["Plane-wave PAW DFT on slabs in the DFT code, with no zero-point terms. A learned potential proposed the structures, r²SCAN+rVV10 converged them, and any other method is a single point on those. This sort of step missed our check against measurements. Against 4 measured apparent activation energies, of silanes with silica's OH and of water with Al–CH₃, with zero-point terms added, r²SCAN+rVV10 was off by 0.27 eV on average (31% of their mean size), and too low in 2. On the same structures the error was 0.26 eV (30%) in HSE06-D3(BJ), 0.28 eV (33%) in rev-vdW-DF2, 0.48 eV (56%) in RPBE. Of 5 differences over 0.3 eV between those cases, r²SCAN+rVV10 had the right sign in 3, and was off by 0.45 eV (55%) on average. One reference was measured in supercritical CO₂, and one is our slope through two measured rates. No barrier of a metal precursor, or on a nitride, was checked. As a rough test of energies, one molecule's ligand exchanges in r²SCAN+rVV10 released this share of a whole cycle's measured heat, which includes the film's condensation: 72% for Al₂O₃. RPBE has no dispersion term, so can put a state that dispersion binds, as it does a large adsorbed molecule, far too high. The methods' agreement is therefore also counted without it. A value “on a cluster” is a hybrid's on the slab, corrected to the named method on a cluster that is cut from it, and so isn't independent of that hybrid's."], "members": [{"member": "α-cristobalite SiO₂(101) with 4.9 single silanols per nm²", "note": "Its own record lists a doubt.", "r²SCAN+rVV10": 0.15, "HSE06-D3(BJ)": 0.17, "rev-vdW-DF2": 0.14, "RPBE": -0.24, "ωB97M-V": 0.16}, {"member": "β-Si₃N₄(0001) with 6.0 NH₂ and 6.0 NH per nm²", "r²SCAN+rVV10": 0.09, "CCSD(T) on a cluster": 0.14, "HSE06-D3(BJ)": 0.11, "rev-vdW-DF2": 0.08, "RPBE": -0.21, "ωB97M-V": 0.12}], "agreement": {"margin": 0.03, "all methods but RPBE and CCSD(T) on a cluster": {"on_each_member's_sign": {"agree": 2, "disagree": 0}, "on_each_pair's_order": {"agree": 1, "disagree": 0}}, "all methods": {"on_each_member's_sign": {"agree": 0, "disagree": 2}, "on_each_pair's_order": {"agree": 0, "disagree": 0, "too_close_to_tell": 1}}, "HSE06-D3(BJ) against r²SCAN+rVV10": {"on_each_member's_sign": {"agree": 2, "disagree": 0}, "on_each_pair's_order": {"agree": 1, "disagree": 0}, "mean_difference": 0.02, "mean_absolute_difference_as_percent_of_the_mean_size": 16.7, "mean_absolute_difference_in_changes_between_members_as_percent_of_their_mean_size": 0.0}, "rev-vdW-DF2 against r²SCAN+rVV10": {"on_each_member's_sign": {"agree": 2, "disagree": 0}, "on_each_pair's_order": {"agree": 1, "disagree": 0}, "mean_difference": -0.01, "mean_absolute_difference_as_percent_of_the_mean_size": 8.3, "mean_absolute_difference_in_changes_between_members_as_percent_of_their_mean_size": 0.0}, "ωB97M-V against r²SCAN+rVV10": {"on_each_member's_sign": {"agree": 2, "disagree": 0}, "on_each_pair's_order": {"agree": 1, "disagree": 0}, "mean_difference": 0.02, "mean_absolute_difference_as_percent_of_the_mean_size": 16.7, "mean_absolute_difference_in_changes_between_members_as_percent_of_their_mean_size": 33.3}, "RPBE against r²SCAN+rVV10": {"on_each_member's_sign": {"agree": 0, "disagree": 2}, "on_each_pair's_order": {"agree": 0, "disagree": 0, "too_close_to_tell": 1}, "mean_difference": -0.345, "mean_absolute_difference_as_percent_of_the_mean_size": 287.5, "mean_absolute_difference_in_changes_between_members_as_percent_of_their_mean_size": 150.0}}}]}